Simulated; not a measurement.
{"formula": "YSc3O6", "space_group": "P2_1/m", "property": "point defect", "of": {"defect": "Y on Sc's site", "site": ["Sc", "2e", 0.677, 0.25, 0.0091]}, "method": {"name": "HSE06 supercell at one k-point, with the atoms held where r²SCAN left them after a search in PBEsol, and corrected for its size", "program": "VASP 6.6.1, with our DFT code for the band gap and the permittivities, and pydefect 0.10.1 for the correction", "known_error": "This sort of defect wasn't checked systematically, but donors' levels deeper than 0.1 eV were 0.3 eV from measured ones on average, and anion vacancies' 0.5 eV."}, "notes": ["An electron that might trap itself beside it wasn't sought.", "The remaining notes are on the crystal's structure and ground state.", "The gap in r²SCAN is typically 20 to 30% too narrow, by our tests."], "caution": "Some of these results are doubtful; see the notes after them.", "values": {"stable_charges": null, "transition_levels": null}, "structure": {"cell": {"a": 8.65, "b": 3.183, "c": 8.791, "beta": 108.04}, "sites": [["Y", "2e", 0.0567, 0.25, 0.1948], ["Sc", "2e", 0.1676, 0.25, 0.5907], ["Sc", "2e", 0.4519, 0.25, 0.3308], ["Sc", "2e", 0.677, 0.25, 0.0091], ["O", "2e", 0.1179, 0.25, 0.9559], ["O", "2e", 0.3975, 0.25, 0.5584], ["O", "2e", 0.465, 0.25, 0.102], ["O", "2e", 0.7219, 0.25, 0.7703], ["O", "2e", 0.7949, 0.25, 0.2573], ["O", "2e", 0.9243, 0.25, 0.5924]], "relaxed_in": "r²SCAN", "starting_structure": "a calculated one from the Alexandria database"}, "ground_state": {"method": "r²SCAN", "program": "our DFT code", "energy_above_hull_meV_per_atom": 42, "magnetic_order": "none"}, "notes_on_the_results": {"notes": ["Charges from +2 to −2 were calculated, in a supercell of 80 atoms whose images lie 10.2 Å apart. There, at one mean-value k-point, away from Γ, VASP relaxed 16 defect structures with PBEsol, and then, with r²SCAN, the best at each charge that the defect held. A relaxation stops, often at its first step in the second functional, once it is predicted to gain under 4 meV more in the first or 8 meV in the second, and that gain is counted. One that runs out of steps may have up to 50 meV left. The size correction (after Kumagai and Oba) uses a static permittivity of 18 to 22 by axis. Of three sites it is on the one that is lowest at a charge of 0, by 0.15 and 0.37 eV in PBEsol. Its other charges were started only there, and on another site its levels may differ.", "VASP then ran HSE06 on two of the defect's structures and on the perfect cell, with the atoms held. Those are the states that were stable in r²SCAN or might become so, and the hybrid hasn't tested any other charge. The valence-band top is the perfect cell's highest level, moved by r²SCAN's step from its k-point to the true top, and the gap of 4.3 eV is HSE06's by our DFT code.", "Its levels in HSE06 aren't settled, since the study in r²SCAN, with self-interaction taken out, traps a hole on it, and the hybrid binds it less than that study does, and by under 0.6 eV if at all, on a structure from that study.", "Counting from the valence-band top, the study from r²SCAN's energies, in the same gap, has (+1/0) at 0.34 eV. That study's energy at a charge of +1 isn't plain r²SCAN's, whose self-interaction tends to spread a carrier. The trapped hole's energy is taken from its orbital, as calculated in the same structure without that carrier. Not all of that study's levels are settled.", "These further numbers aren't settled. By HSE06's own states, at +1 and 0, (+1/0) lies 0.19 eV above the valence-band top."]}, "run_times": {"this_property": ["Our DFT code, r²SCAN single point (20 atoms, 48 k-points): 11 s on 4 vCPUs (Intel Xeon 6975P-C).", "Our DFT code, HSE06 single point (20 atoms, 30 k-points): 38 s on 16 vCPUs (Intel Xeon).", "Our DFT code, r²SCAN single point with band energies (20 atoms, 84 k-points, bands at 4 k-points): 5 s on 16 vCPUs (AMD EPYC).", "Our DFT code, r²SCAN DFPT Γ-point phonons, permittivity and Born charges with their ground state (20 atoms, 48 k-points, further k-points of its own for the field's response): 5 s on one H100 GPU.", "pydefect, finite-size charge corrections, 22 runs: 2 to 4 s each on 4 vCPUs, summing to 60 s.", "Its runs, timed or not, include those on the perfect crystal, and the semilocal search for the defect's structures."]}}